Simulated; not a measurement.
{"formula": "KPaS3", "space_group": "R-3", "property": "band gap", "method": {"name": "HSE06, without phonons or spin–orbit coupling, but for the values that name the coupling", "program": "dft", "known_error": "In our three tests on gaps that end in an empty f level, HSE06 without spin–orbit coupling lay 0 to 1.1 eV above the measured optical gap."}, "notes": ["The change that spin–orbit coupling makes to the gap is from HSE06 made self-consistent with it.", "The remaining notes are on the crystal's structure and ground state.", "Few compounds of Pa have been made, so a missing competing phase is likelier than usual."], "caution": "The crystal's structure or ground state is in some doubt; see the notes after the results.", "values": {"band_gap_eV": 2.93, "gap_type": "direct", "valence_top_at": "Γ", "conduction_bottom_at": "Γ", "least_direct_gap_eV": 2.93, "band_gap_with_spin_orbit_eV": 2.74, "least_direct_gap_with_spin_orbit_eV": 2.74}, "structure": {"cell": {"a": 7.087, "c": 20.425}, "sites": [["K", "6c", 0, 0, 0.1355], ["Pa", "6c", 0, 0, 0.3369], ["S", "18f", 0.0071, 0.4024, 0.926]], "relaxed_in": "r²SCAN+rVV10", "starting_structure": "a guess, made by putting other elements into another crystal's structure, and relaxing or resizing it with learned potentials"}, "ground_state": {"method": "r²SCAN+rVV10", "program": "dft", "energy_above_hull_meV_per_atom": 0, "band_gap_eV": 2.11, "band_gap_with_spin_orbit_eV": 1.92, "magnetic_order": "none"}, "notes_on_the_results": {"notes": ["The remaining notes are on the crystal's structure and ground state.", "Learned potentials relaxed some other structures of this formula and put them higher, and DFT didn't calculate them, so one may still be lower."]}, "run_times": {"this_property": ["HSE06 single point with band energies, 2 runs (10 atoms): 26 s (16 k-points, bands at 1 k-point) and 68 s (50 k-points, bands at 3 k-points) on 16 vCPUs (AMD EPYC).", "HSE06+SOC single point with band energies (10 atoms, 16 k-points, bands at 1 k-point): 73 s on 16 vCPUs (AMD EPYC).", "Together these used 45 vCPU-minutes."]}}